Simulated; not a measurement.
{"material": "ZnO with Na on 25% of the cation sites and B on 25% of the cation sites, stress-free", "series": ["ZnO with n Na on cation sites and n B on cation sites, in a cell of 48 formula units, stress-free: the number n changes", "ZnO with 12 Na on cation sites and 12 X on cation sites, in a cell of 48 formula units, stress-free: the element X changes"], "method": "Plane-wave PAW DFT in our DFT code, with static nuclei, in a neutral periodic cell of 48 formula units, Zn24Na12B12O48. Structures were searched with the learned potential PET-MAD, which also proposed the steps, and relaxed on r²SCAN+rVV10's forces at the k-point (¼, ¼, ¼). Values in r²SCAN, PBEsol and LDA are each relaxed again in that functional, on its own lattice, and HSE06's are single points on the r²SCAN+rVV10 structures. Energies, gaps and charges are taken on four k-points that include Γ, after a search for lower electronic states, which also tries spin in the main method, and in the others if the gap is narrow. A gap is between the last filled and the first empty level there, a defect's included. The smooth cutoff is centred at 570 eV, or 510 eV in HSE06. The cell's size and c/a are free, and it keeps its hexagonal or cubic shape. The cations are in one fixed quasi-random arrangement. Coordinations are Hoppe's effective ones, with their weighted bond lengths. The layered structure is the wurtzite's own cell, relaxed with each column's mean buckling held at zero, so it needn't be a minimum. Rock salt and zinc blende have a quasi-random arrangement of their own. Two cells' levels are lined up by the mean electrostatic potential at their O atoms. There is no vibrational, surface or interface energy.", "known_errors": ["The checks against measurements give mean differences, for r²SCAN+rVV10 unless another method is named. Our marks were set beforehand. A value's is in brackets, and changes between compositions or stresses have to be within 50% of their size, with 80% going the right way.", "The lattice constant a, against AlScN and GaScN films: 0.8% off on 13 values (mark 1%); the changes are 31% off; 9 of 9 go the right way. This met our marks.", "The ratio c/a, against AlScN, AlBN, GaScN and ZnMgO films: 0.9% off on 20 values (mark 1.5%); the changes are 33% off; 12 of 12 go the right way. This met our marks.", "The HSE06 gap, against AlScN, AlBN, AlYN and ZnMgO films: 12% off on 13 values (mark 10%); the changes are 39% off; 7 of 8 go the right way. This missed our marks.", "The dopant's share past which rock salt is lower than wurtzite, against where it first appears in films: 33% off on 4 values (mark 25%). This missed our marks. It's 49% against 35 to 40% in AlScN, 37% against 58% in ZnMgO, and 19% against 30% in AlCrN.", "Other dopants weren't checked, nor the effects of vacancies or strain.", "VASP's r²SCAN+rVV10 differs by 1% on 7 energies (of 339 meV per formula unit on average).", "In undoped crystals, on 33 energies (of 350 meV per formula unit on average), the differences from the RPA are 3% for r²SCAN+rVV10, 5% for r²SCAN, 9% for PBEsol, 6% for LDA and 4% for HSE06.", "A doped cell's stress-free phases are searched twice, the second time harder. So a lower form may remain.", "Another quasi-random arrangement of the dopants changed 36 energies between phases by 5% on average, and 27 meV per formula unit at most."], "doubts": ["Some of these results are doubtful; see the notes after them."], "changes": {"from": "ZnO, stress-free", "the wurtzite phase's gap, in eV": {"r²SCAN+rVV10": 0.72, "LDA": 0.76, "HSE06": 0.64, "methods_agree_on_the_sign": "yes among these, but the wurtzite phase isn't kept in r²SCAN and PBEsol"}, "the wurtzite phase's last filled and first empty levels, in eV": {"HSE06": [0.22, 0.86]}}, "phases": {"wurtzite": {"search": "PET-MAD relaxed 67 starts, of which 12 kept this phase, and r²SCAN+rVV10 refined 3.", "r²SCAN+rVV10": {"a_A": 3.176, "c_A": 5.121, "c_over_a": 1.612, "mean_u": 0.3793, "least_and_most_buckling_of_a_column_A": [0.28, 1.04], "volume_per_cation_site_A3": 22.37, "by_element": {"Zn": {"coordination": 3.7, "bond_A": 1.96, "bader_charge_e": 1.3}, "Na": {"coordination": 4.2, "bond_A": 2.245, "bader_charge_e": 0.86}, "B": {"coordination": 3.0, "bond_A": 1.392, "bader_charge_e": 2.41}, "O": {"coordination": 1.8, "bond_A": 1.553, "bader_charge_e": -1.47}}}, "LDA": {"a_A": 3.139, "c_A": 5.08}, "gap_eV": {"r²SCAN+rVV10": 1.93, "LDA": 1.57, "HSE06": 3.21}}, "layered hexagonal (held flat)": {"not_found": "In r²SCAN+rVV10 it distorted past our own limit of 0.40 Å rms. It ended 0.80 Å rms from that lattice's sites. That end lies at +125.7 meV per formula unit from the wurtzite phase."}, "rock salt": {"search": "PET-MAD relaxed 27 starts, of which 0 kept this phase, and r²SCAN+rVV10 refined 2.", "not_found": "In r²SCAN+rVV10 it distorted past our own limit of 0.40 Å rms. It ended 0.96 Å rms from that lattice's sites. That end lies at -6.5 meV per formula unit from the wurtzite phase."}, "zinc blende": {"search": "PET-MAD relaxed 27 starts, of which 0 kept this phase, and r²SCAN+rVV10 refined 2.", "not_found": "In r²SCAN+rVV10 it distorted past our own limit of 0.40 Å rms. It ended 0.59 Å rms from that lattice's sites. That end lies at +5.9 meV per formula unit from the wurtzite phase."}}, "r²SCAN+rVV10_structure_of_the_wurtzite_phase": {"cell_A": [[9.529, 0.0, 0.0], [0.0, 11.003, 0.0], [0.0, 0.0, 10.243]], "fractional_positions": {"Zn": "0.0010 0.9853 0.9919; 0.1957 0.2538 0.9996; 0.9883 0.0010 0.5046; 0.1727 0.2399 0.5061; 0.9976 0.1627 0.7588; 0.1521 0.4188 0.7491; 0.0232 0.6726 0.2357; 0.0137 0.5040 0.4962; 0.0018 0.6801 0.7398; 0.3516 0.1522 0.2435; 0.4967 0.4030 0.2594; 0.4903 0.2408 0.5088; 0.5103 0.8959 0.2455; 0.5185 0.9042 0.7392; 0.8435 0.2617 0.0184; 0.6565 0.9908 0.5132; 0.8366 0.2518 0.5000; 0.6775 0.1643 0.7576; 0.8326 0.4237 0.7478; 0.6725 0.4977 0.0303; 0.8434 0.9354 0.2639; 0.6447 0.5147 0.4811; 0.8283 0.7529 0.5105; 0.6691 0.6767 0.7366", "Na": "0.0321 0.1738 0.2380; 0.1669 0.4415 0.2474; 0.1872 0.8960 0.2169; 0.1468 0.9034 0.7541; 0.3598 0.9958 0.9634; 0.3100 0.9721 0.5074; 0.3479 0.1655 0.7447; 0.5114 0.4322 0.7662; 0.3120 0.5202 0.0251; 0.3208 0.6714 0.7141; 0.6544 0.0180 0.0149; 0.7706 0.7697 0.0092", "B": "0.9990 0.4744 0.0020; 0.2145 0.7595 0.9431; 0.0982 0.7681 0.4942; 0.5198 0.2689 0.9694; 0.4982 0.7391 0.9437; 0.3401 0.6421 0.3000; 0.3269 0.4501 0.5282; 0.4826 0.7646 0.4905; 0.6353 0.1455 0.2955; 0.8007 0.3981 0.2682; 0.7105 0.7141 0.2704; 0.8364 0.9319 0.7557", "O": "0.9924 0.9904 0.1717; 0.2282 0.2699 0.1785; 0.0009 0.1653 0.4512; 0.2008 0.4271 0.4607; 0.9539 0.9941 0.6957; 0.1536 0.2528 0.6949; 0.0102 0.1695 0.9524; 0.1146 0.4208 0.9404; 0.0113 0.5364 0.1142; 0.2227 0.6999 0.2572; 0.0086 0.6755 0.4376; 0.1150 0.8770 0.4339; 0.9934 0.5125 0.6813; 0.1415 0.7473 0.6172; 0.1325 0.6781 0.8804; 0.1767 0.8728 0.9775; 0.3776 0.9957 0.1775; 0.5527 0.2340 0.2417; 0.3337 0.1605 0.4374; 0.4581 0.4247 0.4658; 0.3478 0.9736 0.7244; 0.5355 0.2533 0.6821; 0.3999 0.2032 0.9519; 0.5147 0.3925 0.9923; 0.3833 0.5408 0.2342; 0.5988 0.7485 0.1968; 0.4052 0.6802 0.4206; 0.5102 0.8797 0.4417; 0.3217 0.4812 0.6566; 0.5173 0.7449 0.6215; 0.3570 0.7105 0.9574; 0.5447 0.8538 0.9267; 0.6728 0.0408 0.2327; 0.8635 0.3082 0.2011; 0.6672 0.1568 0.4317; 0.8320 0.4162 0.4059; 0.6991 0.9868 0.7057; 0.8382 0.2573 0.6917; 0.6555 0.2132 0.9496; 0.8611 0.4492 0.9471; 0.6949 0.4715 0.2191; 0.8416 0.7473 0.2187; 0.7004 0.6675 0.3975; 0.8204 0.9153 0.4471; 0.6916 0.5209 0.6636; 0.8333 0.7855 0.7049; 0.5944 0.6422 0.9205; 0.8416 0.9297 0.8927"}}, "notes_on_the_results": {"doubts": ["In r²SCAN, the wurtzite phase stayed polar, but distorted past our own limit of 0.40 Å rms. It ended with a mean buckling of 0.64 Å, 0 columns flat, and its atoms 0.42 Å rms sideways from their sites.", "In PBEsol, the wurtzite phase stayed polar, but distorted past our own limit of 0.40 Å rms. It ended with a mean buckling of 0.64 Å, 0 columns flat, and its atoms 0.41 Å rms sideways from their sites."]}, "run_times": ["one phase's search with PET-MAD, and its r²SCAN+rVV10 relaxations in our DFT code, 6 runs (96 atoms): 255 to 624 s each on 8 vCPUs (AMD EPYC 9755, Intel Xeon).", "one route's r²SCAN+rVV10 relaxations and elastic bands in our DFT code, with starts and steps from PET-MAD (96 atoms): 783 s on 8 vCPUs (AMD EPYC 9755).", "r²SCAN+rVV10 single points in our DFT code, with a search for lower electronic states and Bader charges (96 atoms): 325 s on 8 vCPUs (AMD EPYC 9755).", "the phases, bands and saddle relaxed again in r²SCAN, in our DFT code, with steps from PET-MAD (96 atoms): 73 s on 8 vCPUs (AMD EPYC).", "the phases, bands and saddle relaxed again in PBEsol, in our DFT code, with steps from PET-MAD (96 atoms): 289 s on 8 vCPUs (Intel Xeon).", "the phases, bands and saddle relaxed again in LDA, in our DFT code, with steps from PET-MAD (96 atoms): 37 s on 8 vCPUs (AMD EPYC).", "LDA single points in our DFT code, with a search for lower electronic states (96 atoms): 21 s on 8 vCPUs (AMD EPYC 9755).", "HSE06 single points in our DFT code, with a search for lower electronic states (96 atoms): 13 s on one H100."]}